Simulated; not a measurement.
{"material": "VRh on β-Ga₂O₃(100)", "family": "contacts to zinc oxide and gallium oxide", "design": {"semiconductor": "beta-Ga2O3", "face": "(100)", "contact": "VRh"}, "name": "VRh on β-Ga₂O₃(100)", "semiconductor": "beta-Ga2O3", "semiconductor_face": "(100)", "contact": "VRh", "contact_structure": "relaxed from COD 1523175", "contact_space_group": "P4/mmm", "spin": "none, so any magnetic order is left out", "terminating_element": null, "segregated_element": null, "method": "Periodic cells of alternating semiconductor and contact, each with two interfaces and its own orientation of the contact, which takes the strain. The learned potential PET-MAD chose each cell's endings and arrangement. The DFT code then relaxed all but the semiconductor's middle in r²SCAN (PAW, 480 eV). A barrier joins r²SCAN's Fermi level to the bulk's HSE06 band edges through the electrostatic potential in that middle. It and the interface energy are means of the cell's two interfaces. The interface energy is against the bulk semiconductor and the strained contact, whose strain energy is the learned potential's, at the chemical potentials given, which are in the middle of any range that is left free, and against the pure element for any added atoms. That with no reservoir has each cell at the potentials that favour it least, of those that the two crystals allow. A relaxation has settled once its forces are under 0.12 eV/Å and the next step promises under 0.03 eV, or once they are under 0.35 eV/Å and two steps have gained under 0.03 eV.", "check_against_measurements": {"summary": "This method failed its comparison with measurements on such contacts. Against published electron barriers of 28 contacts on ZnO and β-Ga₂O₃, it was 0.57 eV off (root mean square), and 0.28 eV too low on average. The difference between two contacts was 0.75 eV off, which is worse than the 0.25 eV of predicting none, as it makes barriers vary with the metal far more than measured ones do. Compounds and interface energies are unchecked. That comparison came before the search was made to favour stoichiometric faces, and a rerun of most of its cases was still worse than predicting none. The calculated gaps of ZnO and β-Ga₂O₃ are only 2.50 and 4.19 eV, against a measured 3.35 (as quoted in Allen's thesis, University of Canterbury, 2008) and 4.88 (as quoted by Mock et al., Physical Review B 96, 245205, 2017), so hole barriers are probably too low. So these values are this method's, and aren't known to be a real contact's.", "properties": {}}, "notes": ["with one cell, the barrier is that of the arrangement found, and another search could give a different one", "every interface is clean and at 0 K; the search lets the outer 3 to 4 Å of each crystal mix, which for a reactive metal can take up most or all of the contact, as that may be only 11 Å thick", "the search is short and can miss the lowest arrangement, and the barriers have no image lowering or band bending", "the k-mesh is shifted to leave out the zone's centre, so states at a band's very edge aren't sampled; a negative barrier means that the Fermi level lies in the band, and its size is rough", "in choosing the cells, any more or less O than a stoichiometric face has was priced at whichever end of the semiconductor's range of chemical potentials favours it least"], "caution": "Some of these results are doubtful; see the notes after them.", "electron_barrier_eV": 0.44, "hole_barrier_eV": 3.75, "hse06_band_gap_eV": 4.19, "interface_energy_J_per_m2": 0.9, "interface_energy_with_no_reservoir_J_per_m2": 1.57, "values_are": "means over the cells", "cells_without_a_result": 0, "barrier_standard_error_eV": 0.47, "barrier_standard_error_is": "from the difference between a cell's two interfaces", "chemical_potentials_against_the_elements_eV": {"Ga": -2.61, "O": -1.74, "V": -0.4, "Rh": -0.4}, "cells": [{"contact_face": "(001)", "contact_strains_percent": [-0.0, -4.4], "area_angstrom2": 35.3, "formula": "Ga34O52Rh15V18", "electron_barrier_eV": 0.44, "hole_barrier_eV": 3.75, "interface_energy_J_per_m2": 0.9, "rough_electron_barriers_at_the_semiconductors_upper_and_lower_faces_from_the_field_in_its_middle_eV": [0.91, -0.03], "k_mesh": [6, 4, 1], "largest_force_eV_per_angstrom": 0.055, "relaxation_settled": true, "thickest_mixed_layer_angstrom": 1.0, "contact_atoms": 33, "contact_atoms_over_3.6_angstrom_from_the_semiconductors": 13, "structure_from_the_learned_potential": {"lattice_angstrom": [[0.0, 5.808, 0.0], [-6.077, 0.0, 0.0], [-0.673, 1.218, 38.229]], "species": ["Rh", "Rh", "Rh", "Rh", "Rh", "V", "V", "V", "V", "O", "V", "O", "O", "O", "Ga", "O", "Ga", "Ga", "Ga", "O", "O", "O", "O", "Ga", "Ga", "Ga", "Ga", "O", "O", "O", "O", "O", "O", "O", "O", "Ga", "Ga", "Ga", "Ga", "O", "O", "O", "O", "Ga", "Ga", "Ga", "Ga", "O", "O", "O", "O", "O", "O", "O", "O", "Ga", "Ga", "Ga", "Ga", "O", "O", "O", "O", "Ga", "Ga", "Ga", "Ga", "O", "O", "O", "O", "O", "O", "O", "O", "Ga", "Ga", "Ga", "Ga", "O", "O", "O", "O", "Ga", "Ga", "Ga", "Ga", "O", "O", "O", "O", "O", "O", "O", "V", "V", "Ga", "Ga", "V", "Rh", "Rh", "Rh", "Rh", "Rh", "V", "V", "V", "V", "V", "Rh", "Rh", "Rh", "Rh", "Rh", "V", "V", "V", "V", "V"], "cartesian_positions_angstrom": [[-3.384, 4.569, -15.132], [-0.948, 5.748, -15.118], [-4.571, 1.133, -15.025], [-5.847, 3.38, -14.904], [-2.165, 2.243, -14.888], [-5.089, 5.299, -13.326], [-1.549, 3.847, -13.088], [-2.737, 0.738, -12.927], [-4.131, 2.741, -12.917], [-0.848, 5.641, -12.914], [-0.301, 1.724, -12.816], [-3.368, 4.62, -12.819], [-4.549, 0.915, -11.98], [-1.719, 1.319, -11.186], [-5.693, 3.466, -10.876], [-1.497, 4.131, -10.88], [-2.892, 2.812, -10.729], [-4.675, 5.581, -10.117], [-1.579, 5.756, -9.94], [-3.171, 0.102, -9.056], [-0.04, 0.227, -8.999], [-5.988, 2.932, -8.982], [-2.978, 2.863, -8.876], [-1.416, 2.92, -7.875], [-4.52, 2.914, -7.846], [-3.06, 5.76, -7.061], [0.002, 5.773, -7.053], [-1.517, 4.572, -7.104], [-4.562, 4.543, -7.022], [-1.51, 1.356, -6.9], [-4.552, 1.344, -6.881], [-3.028, 0.145, -5.084], [-0.002, 0.148, -5.078], [-3.038, 2.77, -4.931], [0.0, 2.77, -4.931], [-1.519, 1.561, -4.864], [-4.557, 1.561, -4.864], [-3.038, 4.38, -4.054], [0.0, 4.38, -4.054], [-1.519, 4.423, -3.02], [-4.557, 4.423, -3.02], [-1.519, 1.426, -2.931], [-4.557, 1.426, -2.931], [0.0, 1.469, -1.897], [-3.038, 1.469, -1.897], [-1.519, 4.288, -1.087], [-4.557, 4.288, -1.087], [0.0, 3.079, -1.02], [-3.038, 3.079, -1.02], [0.0, 5.69, -0.913], [-3.038, 5.69, -0.913], [-1.519, 4.504, 0.913], [-4.557, 4.504, 0.913], [-1.519, 1.308, 1.02], [-4.557, 1.308, 1.02], [0.0, 0.099, 1.087], [-3.038, 0.099, 1.087], [-1.519, 2.918, 1.897], [-4.557, 2.918, 1.897], [0.0, 2.961, 2.931], [-3.038, 2.961, 2.931], [0.0, 5.772, 3.02], [-3.038, 5.772, 3.02], [-4.557, 0.006, 4.054], [-1.519, 0.006, 4.054], [0.0, 2.826, 4.864], [-3.038, 2.826, 4.864], [-4.557, 1.616, 4.931], [-1.519, 1.616, 4.931], [-4.554, 4.232, 5.062], [-1.522, 4.231, 5.061], [-6.075, 3.048, 6.888], [-3.039, 3.048, 6.908], [-0.003, 5.663, 6.961], [-3.038, 5.646, 6.997], [-1.513, 4.45, 7.034], [-4.567, 4.453, 7.038], [-0.002, 1.458, 7.835], [-3.033, 1.453, 7.846], [-4.561, 1.451, 8.892], [-1.512, 1.458, 8.903], [-1.486, 4.349, 8.994], [-4.594, 4.374, 9.004], [-3.036, 4.324, 9.952], [-0.009, 4.424, 10.09], [-4.584, 1.557, 10.791], [-1.505, 1.578, 10.818], [-3.057, 2.74, 10.901], [-6.067, 2.804, 10.989], [-2.995, 0.056, 11.006], [-0.012, 0.213, 11.067], [-4.458, 1.111, 12.723], [-1.659, 1.446, 12.845], [-1.27, 4.65, 12.948], [-2.895, 5.578, 12.968], [-6.036, 0.282, 13.389], [-1.056, 3.067, 14.02], [-4.607, 4.041, 14.076], [-3.365, 1.706, 14.144], [-5.348, 2.273, 15.634], [-4.02, 0.034, 15.736], [-1.6, 1.104, 15.833], [-2.79, 3.53, 15.82], [-0.343, 4.705, 15.932], [-1.036, 2.854, 17.611], [-5.765, 0.614, 17.653], [-4.68, 4.016, 17.616], [-3.469, 1.776, 17.582], [-2.256, 5.27, 17.635], [-0.396, 4.642, 19.465], [-5.255, 2.324, 19.51], [-4.035, 5.804, 19.489], [-2.826, 3.482, 19.465], [-1.61, 1.159, 19.468], [-1.016, 2.918, 21.35], [-5.897, 0.562, 21.343], [-4.639, 4.086, 21.34], [-3.431, 1.746, 21.328], [-2.194, 5.203, 21.342]]}, "structure_relaxed_in_r2scan": {"lattice_angstrom": [[0.0, 5.808, 0.0], [-6.077, 0.0, 0.0], [-0.61, 1.239, 38.159]], "species": ["Rh", "Rh", "Rh", "Rh", "Rh", "V", "V", "V", "V", "O", "V", "O", "O", "O", "Ga", "O", "Ga", "Ga", "Ga", "O", "O", "O", "O", "Ga", "Ga", "Ga", "Ga", "O", "O", "O", "O", "O", "O", "O", "O", "Ga", "Ga", "Ga", "Ga", "O", "O", "O", "O", "Ga", "Ga", "Ga", "Ga", "O", "O", "O", "O", "O", "O", "O", "O", "Ga", "Ga", "Ga", "Ga", "O", "O", "O", "O", "Ga", "Ga", "Ga", "Ga", "O", "O", "O", "O", "O", "O", "O", "O", "Ga", "Ga", "Ga", "Ga", "O", "O", "O", "O", "Ga", "Ga", "Ga", "Ga", "O", "O", "O", "O", "O", "O", "O", "V", "V", "Ga", "Ga", "V", "Rh", "Rh", "Rh", "Rh", "Rh", "V", "V", "V", "V", "V", "Rh", "Rh", "Rh", "Rh", "Rh", "V", "V", "V", "V", "V"], "cartesian_positions_angstrom": [[-3.41, 4.568, -15.054], [-0.996, 5.745, -15.091], [-4.607, 1.14, -14.936], [-5.877, 3.383, -14.866], [-2.204, 2.242, -14.938], [-5.124, 5.315, -13.31], [-1.597, 3.825, -13.1], [-2.772, 0.8, -12.9], [-4.169, 2.762, -12.877], [-0.896, 5.629, -12.925], [-0.352, 1.717, -12.823], [-3.405, 4.638, -12.788], [-4.612, 0.889, -11.883], [-1.677, 1.308, -11.139], [-5.686, 3.473, -10.864], [-1.514, 4.122, -10.863], [-2.887, 2.78, -10.734], [-4.69, 5.579, -10.126], [-1.574, 5.734, -9.922], [-3.174, 0.078, -9.035], [-0.05, 0.219, -8.952], [-5.985, 2.936, -8.942], [-2.971, 2.856, -8.847], [-1.414, 2.919, -7.866], [-4.51, 2.918, -7.838], [-3.059, 5.755, -7.063], [0.003, 5.762, -7.045], [-1.519, 4.56, -7.046], [-4.559, 4.536, -6.974], [-1.514, 1.352, -6.87], [-4.55, 1.343, -6.856], [-3.028, 0.153, -5.054], [-0.0, 0.156, -5.048], [-3.038, 2.77, -4.931], [0.0, 2.77, -4.931], [-1.519, 1.561, -4.864], [-4.557, 1.561, -4.864], [-3.038, 4.38, -4.054], [0.0, 4.38, -4.054], [-1.519, 4.423, -3.02], [-4.557, 4.423, -3.02], [-1.519, 1.426, -2.931], [-4.557, 1.426, -2.931], [0.0, 1.469, -1.897], [-3.038, 1.469, -1.897], [-1.519, 4.288, -1.087], [-4.557, 4.288, -1.087], [0.0, 3.079, -1.02], [-3.038, 3.079, -1.02], [0.0, 5.69, -0.913], [-3.038, 5.69, -0.913], [-1.519, 4.504, 0.913], [-4.557, 4.504, 0.913], [-1.519, 1.308, 1.02], [-4.557, 1.308, 1.02], [0.0, 0.099, 1.087], [-3.038, 0.099, 1.087], [-1.519, 2.918, 1.897], [-4.557, 2.918, 1.897], [0.0, 2.961, 2.931], [-3.038, 2.961, 2.931], [0.0, 5.772, 3.02], [-3.038, 5.772, 3.02], [-4.557, 0.006, 4.054], [-1.519, 0.006, 4.054], [0.0, 2.826, 4.864], [-3.038, 2.826, 4.864], [-4.557, 1.616, 4.931], [-1.519, 1.616, 4.931], [-4.56, 4.222, 5.029], [-1.521, 4.221, 5.028], [-6.078, 3.043, 6.864], [-3.04, 3.045, 6.869], [-0.005, 5.659, 6.932], [-3.04, 5.65, 6.94], [-1.518, 4.448, 7.036], [-4.565, 4.451, 7.038], [-0.007, 1.449, 7.839], [-3.038, 1.445, 7.832], [-4.558, 1.448, 8.86], [-1.526, 1.452, 8.872], [-1.507, 4.346, 8.967], [-4.576, 4.364, 8.972], [-3.039, 4.302, 9.972], [-0.008, 4.41, 10.052], [-4.594, 1.516, 10.79], [-1.498, 1.543, 10.816], [-3.061, 2.697, 10.87], [-6.066, 2.795, 10.934], [-3.009, 0.029, 11.029], [-0.012, 0.219, 10.952], [-4.485, 1.122, 12.745], [-1.618, 1.487, 12.83], [-1.251, 4.736, 13.021], [-2.925, 5.567, 13.041], [-6.05, 0.37, 13.552], [-1.017, 3.095, 14.006], [-4.625, 4.056, 14.046], [-3.31, 1.729, 14.096], [-5.293, 2.322, 15.643], [-4.015, 0.049, 15.733], [-1.565, 1.135, 15.799], [-2.794, 3.557, 15.775], [-0.325, 4.723, 15.925], [-1.018, 2.858, 17.582], [-5.743, 0.631, 17.653], [-4.674, 4.049, 17.614], [-3.434, 1.828, 17.517], [-2.2, 5.271, 17.609], [-0.373, 4.654, 19.433], [-5.233, 2.345, 19.49], [-4.011, 5.826, 19.446], [-2.807, 3.494, 19.451], [-1.586, 1.184, 19.421], [-1.011, 2.95, 21.342], [-5.886, 0.581, 21.319], [-4.585, 4.131, 21.301], [-3.413, 1.717, 21.322], [-2.152, 5.238, 21.312]]}}], "notes_on_the_results": {"notes": ["in cell 1 one or more of the contact's atoms have at least four O neighbours, as in their oxide, which the mixed layer's thickness can miss; the barrier is that of this reacted interface", "at electron barriers under 0.31 eV the Fermi level is inside r²SCAN's own conduction band, whose electrons may hold the barrier up", "the search could add or remove atoms at the chemical potentials given, as if from a reservoir, and the interface energy includes what that gained; had the two crystals been their only source, with pure elements left over, the same cells would give 1.57 J/m², or less if those elements reacted in turn", "the valence edge is the highest level on the k-mesh, without spin–orbit coupling, so the gap and the hole barrier may be a little over this method's converged values"]}, "run_times": ["structure search with the learned potential PET-MAD (119 atoms): 575 s on 16 vCPUs (AMD EPYC).", "r²SCAN relaxation (119 atoms): 163 s on 16 vCPUs (AMD EPYC).", "r²SCAN single point (119 atoms): 470 s on 16 vCPUs (Intel Xeon)."]}